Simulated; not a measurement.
{"step": "iPr-amd* + HCOOH* → HiPr-amd* + HCOO*", "abbreviations": {"HiPr-amd": "N,N'-diisopropylacetamidine, C8H18N2", "iPr-amd": "N,N'-diisopropylacetamidinate, C8H17N2"}, "face": "Co(0001)", "about": "Part of a network of reactions for the thermal atomic layer deposition of Co on itself. The slab was cut from the crystal at rev-vdW-DF2's lattice (a = 2.478, c = 4.003 Å), and is 6.0 Å thick, with its lowest 50% of atoms held. It's a magnet in rev-vdW-DF2, with up to 1.7 μB on an atom, and the learned potentials that proposed its structures take no spin. In rev-vdW-DF2's tests of this slab with Cl, CO and an adatom, a finer k-mesh than the energies' moved an energy of adsorption by up to 0.02 eV (1.2%), a wider cell (where the site was the same) by 0.01 eV (0.7%), and more held layers by 0.02 eV (0.9%), where the percentages are of those energies' mean size. r²SCAN+rVV10 makes the clean slab a stronger magnet than rev-vdW-DF2 does (1.80 μB an atom against 1.67), and can stand apart on it: counted from CH₄ and H₂, it puts a C atom 0.67 eV higher, against at most 0.13 on the pure metals without spin.", "method": "Plane-wave PAW DFT in our DFT code. rev-vdW-DF2 made the structures and vibrations, from starts that learned potentials proposed, and r²SCAN+rVV10, optB88-vdW and RPBE are single points on those structures. optB88-vdW is close kin to rev-vdW-DF2, so their agreement shows little, and RPBE has no dispersion, so it binds large fragments too weakly. A star marks what is adsorbed. Each fragment is alone in its cell on a clean face, where a film that grows is crowded and rough. Energies are electronic, with no zero-point energy unless they say so. The slab is Co100, with its lowest 50 atoms held, in a cell of 1.33 nm² by 25 Å, with a dipole correction. Its k-mesh is 2×2 shifted for structures and 2×2 shifted for energies, which are extrapolated from a Gaussian smearing of 0.2 eV. Each energy had a search for lower electronic states. rev-vdW-DF2's also tested for a magnet, and the other methods have spin only where it found one. Wavenumbers are with the slab held still, so by the reduced mass the stretch of a bond to one of its atoms is too low, by up to about half where that atom is much the lighter. Reactants and products are each at their lowest found, and apart, from runs that aren't among those timed here. Atoms count as bonded within 1.22 times the sum of their covalent radii plus 0.1 Å, and hollows of different stacking aren't told apart.", "search": "The learned potential PET-MAD began 18 scans and 40 guesses with the bonds half made, and refined the lowest, which it also tried at 24 other places. Another learned potential climbed from 32 copies of the lowest tops. DFT tried 4 of the lowest paths, and a lower one may exist. Moves between sites and conformers are taken to be faster than the step. One calculator jumped between all these structures, which is the likely cause of any warning on its trajectory's energy.", "known_errors": ["Against 15 barriers of small molecules on Ru, Rh, Ir and NiAl, derived from measurements (three are those of functionals that match molecular beams, one of them RPBE), the mean absolute error was 0.41 eV (46% of the mean size) in rev-vdW-DF2, 0.50 (55%) in r²SCAN+rVV10, 0.35 (39%) in optB88-vdW and 0.16 (18%) in RPBE. On average rev-vdW-DF2 put the 7 from the gas 0.56 eV (77%) too low, the 5 splittings on the surface 0.29 eV (31%) too low and the 3 recombinations 0.28 eV (22%) too high. In rev-vdW-DF2, 29 differences between them of over 0.2 eV (0.87 on average) were 58% off, and 86% had the right sign. So rev-vdW-DF2 missed our pass mark (0.2 eV and 25%, with differences under 50% off and 85% right in sign). RPBE met it. Trends between faces are barely tested. No measured case had a halogen, a precursor or a large ligand, or was on Mo or a silicide.", "A random 162 steps were searched again on PET-MAD alone, about three times as hard and from another seed. In rev-vdW-DF2 its top was over 0.1 eV lower (about 14% of a typical barrier) in 24, and that much higher in 11. Only 10 of the lower ones were converged saddles that lead to the products, and those were at most 0.5 eV lower.", "As a test of the program alone, VASP made r²SCAN+rVV10 single points on the same structures for 1099 steps of smaller fragments without spin. Its barriers differed from our DFT code's by a mean 0.004 eV (0.6% of their mean size), and by at most 0.03."], "outcome": "The top is a saddle that was converged on DFT's forces, with a negative curvature along its mode. DFT relaxations from its two sides gave the structures before and after it. Those could stop at 0.05 eV/Å, so either may be a shelf and no true minimum.", "top_above_the_reactants_eV": {"rev-vdW-DF2": 0.4, "r²SCAN+rVV10": 0.38, "optB88-vdW": 0.35, "RPBE": 0.69, "range": "0.34 eV, 75% of their mean size (0.05 eV without RPBE)"}, "reaction_energy_eV": {"rev-vdW-DF2": -0.49, "r²SCAN+rVV10": -0.28, "optB88-vdW": -0.49, "RPBE": -0.05, "range": "0.44 eV, 134% of their mean size (0.21 eV without RPBE)", "signs": "agree"}, "rates": {"about": "By transition-state theory, at kT/h over the highest in free energy of the top and the two sides, with no tunnelling, diffusion or count of equivalent paths. Where two fragments meet, a constant is per site, and is to be multiplied by both coverages. The adsorbate's atoms vibrate harmonically on a rigid slab, with imaginary modes and those under 50 cm⁻¹ raised to that, which understates the entropy of what is loosely bound.", "°C": [200, 300, 400], "forward": {"rev-vdW-DF2_zero_point_change_to_the_top_eV": -0.08, "rev-vdW-DF2_prefactor_over_the_top_at_300_°C_per_s": "9.1e+11", "log10_rate_constant_per_s": {"rev-vdW-DF2": [8.6, 9.2, 9.6], "r²SCAN+rVV10": [8.8, 9.3, 9.7], "optB88-vdW": [9.2, 9.7, 10.0], "RPBE": [5.5, 6.6, 7.4], "range": [3.7, 3.1, 2.6], "range_without_RPBE": [0.6, 0.5, 0.4]}}, "backward": {"rev-vdW-DF2_zero_point_change_to_the_top_eV": -0.12, "rev-vdW-DF2_prefactor_over_the_top_at_300_°C_per_s": "2.7e+13", "log10_rate_constant_per_s": {"rev-vdW-DF2": [5.2, 6.7, 7.7], "r²SCAN+rVV10": [7.6, 8.7, 9.4], "optB88-vdW": [5.7, 7.1, 8.1], "RPBE": [6.7, 7.9, 8.8], "range": [2.4, 2.0, 1.7], "range_without_RPBE": [2.4, 2.0, 1.7]}}}, "in_rev-vdW-DF2": {"apart": {"iPr-amd*": "N to 2 Co; H to 1 Co; N to 1 Co", "HCOOH*": "O to 1 Co", "HiPr-amd*": "C to 1 Co; N to 2 Co; N to 1 Co", "HCOO*": "O to 1 Co (×2)"}, "along_the_path": {"before": {"eV_against_the_top_on_the_structures_mesh": -0.03, "parting_O31–H32_Å": 1.04, "forming_N6–H32_Å": 1.76, "bonded": "N to 1 Co (×2); O to 1 Co"}, "top": {"eV_against_the_top_on_the_structures_mesh": 0.0, "parting_O31–H32_Å": 1.15, "forming_N6–H32_Å": 1.44, "bonded": "N to 1 Co (×2); O to 1 Co"}, "after": {"eV_against_the_top_on_the_structures_mesh": -0.38, "parting_O31–H32_Å": 1.89, "forming_N6–H32_Å": 1.05, "bonded": "N to 1 Co (×2); O to 2 Co"}}, "at_the_top": {"bonds_to_the_slab_Å": {"N6–Co(s)": [2.1], "N17–Co(s)": [2.0], "O28–Co(s)": [2.12]}, "own_bonds_Å": {"C1–C5": 1.51, "C5–N6": 1.4, "N6–C7": 1.5, "C7–C9": 1.52, "C7–C13": 1.53, "C5–N17": 1.31, "N17–C18": 1.49, "C18–C20": 1.53, "C18–C24": 1.53, "O28–C29": 1.26, "C29–O31": 1.28, "O31–H32": 1.15}, "bader_charge_e": -0.62, "bader_charges_e": {"C1": 0.01, "C5": 0.95, "N6": -1.05, "C7": 0.32, "C9": 0.0, "C13": 0.01, "N17": -1.11, "C18": 0.32, "C20": 0.02, "C24": 0.01, "O28": -1.19, "C29": 1.56, "O31": -1.14}, "work_function_eV": {"clean": 5.22, "with_it": 3.7}, "d_band_centre_of_the_bonded_atoms_when_clean_eV": -1.39, "moment_of_the_cell_μB": {"clean": 165.6, "with_it": 165.11}, "largest_move_of_a_slab_atom_Å": 0.24, "wavenumbers_cm-1": "671i 51 60 67 76 97 108 124 126 133 147 153 163 175 181 204 212 214 239 246 282 325 333 339 375 395 434 445 488 490 567 674 716 752 776 803 861 877 891 913 929 930 955 986 999 1009 1066 1103 1115 1123 1149 1158 1224 1237 1273 1283 1287 1304 1320 1334 1335 1347 1351 1355 1371 1390 1406 1416 1421 1424 1428 1438 1443 1450 1466 1494 1536 1613 2672 2715 2814 2924 2935 2944 2957 2960 2966 2968 2988 2998 3008 3012 3015 3017 3024 3150", "structure_Å": "C1 0.00 0.00 4.40; H2 1.03 0.02 4.75; H3 -0.54 0.82 4.89; H4 -0.45 -0.94 4.73; C5 -0.09 0.15 2.89; N6 -1.35 0.33 2.33; C7 -2.48 -0.18 3.19; H8 -2.27 0.13 4.22; C9 -3.81 0.46 2.85; H10 -3.76 1.54 2.73; H11 -4.54 0.24 3.65; H12 -4.27 0.00 1.94; C13 -2.57 -1.71 3.17; H14 -1.60 -2.20 3.33; H15 -3.29 -2.06 3.93; H16 -2.96 -2.06 2.19; N17 0.98 0.23 2.14; C18 2.35 0.25 2.73; H19 3.02 0.32 1.84; C20 2.67 1.52 3.50; H21 2.15 1.61 4.47; H22 2.42 2.40 2.89; H23 3.76 1.56 3.70; C24 2.79 -1.07 3.38; H25 2.49 -1.92 2.75; H26 3.89 -1.08 3.43; H27 2.40 -1.24 4.39; O28 0.08 3.49 1.87; C29 -0.68 3.60 2.86; H30 -0.64 4.51 3.48; O31 -1.55 2.72 3.22; H32 -1.46 1.72 2.65; Co(s) -1.55 0.32 0.24; Co(s) 0.96 0.31 0.14; Co(s) -0.29 2.51 0.03"}}, "notes": ["Whatever has over nine atoms other than H is in a wider cell than the rest. Each energy is taken against its own cell's clean slab."], "run_times": ["a search for a fragment's poses with the learned potential PET-MAD (127 atoms): 1,775 s on 16 vCPUs (Intel Xeon).", "a search for a step's saddles with the learned potential PET-MAD (132 atoms): 4,110 s on 16 vCPUs (AMD EPYC).", "rev-vdW-DF2 search for a saddle and its ends in our DFT code, with the learned potential PET-MAD choosing the steps, 2 runs (132 atoms): 2,388 to 25,501 s each on 16 vCPUs (Intel Xeon).", "rev-vdW-DF2 relaxation of a slab in our DFT code (100 atoms): 225 s on 16 vCPUs (AMD EPYC).", "rev-vdW-DF2 single point on a slab in our DFT code, with a search for lower electronic states, 3 runs (100 to 132 atoms): 552 to 1,037 s each on 16 vCPUs (Intel Xeon).", "r²SCAN+rVV10 single point on a slab in our DFT code, with a search for lower electronic states, 2 runs (100 to 132 atoms): 764 to 836 s each on 16 vCPUs (AMD EPYC, Intel Xeon).", "optB88-vdW single point on a slab in our DFT code, with a search for lower electronic states, 2 runs (100 to 132 atoms): 289 to 453 s each on 16 vCPUs (AMD EPYC).", "RPBE single point on a slab in our DFT code, with a search for lower electronic states, 2 runs (100 to 132 atoms): 297 to 561 s each on 16 vCPUs (AMD EPYC, Intel Xeon).", "searches for saddles and their ends with a learned potential, and not DFT (132 atoms): 39 s on one shared H100.", "rev-vdW-DF2 force constants of an adsorbate by finite differences in our DFT code, 6 runs (132 atoms): 1,656 to 3,823 s each on 16 vCPUs (AMD EPYC, Intel Xeon)."]}